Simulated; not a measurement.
{"fragment": "TiBr4", "formula": "TiBr4", "covered_by": "Br*, 10 in the cell, or 7.3 a nm²", "face": "γ-TiAl(110)", "about": "Part of a network of reactions for the thermal atomic layer deposition of TiAl on itself. The slab was cut from the crystal at rev-vdW-DF2's lattice (a = 2.808, c = 4.064 Å), and is 8.4 Å thick, with its lowest 57% of atoms held and Al outermost. Its indices are those of the usual four-atom cell, whose a is √2 times that one. In rev-vdW-DF2 it had the lowest surface energy, by only 1 to 3%, of 8 endings of 5 low-index faces that aren't polar, each in its smallest cell, at chemical potentials midway between those of the film's equilibria with its two neighbouring solids. In rev-vdW-DF2's tests of this slab with Cl, CO and an adatom, a finer k-mesh than the energies' moved an energy of adsorption by up to 0.02 eV (1.3%), a wider cell (where the site was the same) by 0.02 eV (1.4%), and more held layers by 0.09 eV (6.0%), where the percentages are of those energies' mean size. The film is taken to be this form of the crystal, though it may grow in another, or be amorphous. The clean slab has no moment in rev-vdW-DF2, but r²SCAN+rVV10 has a magnetic state that is 5 meV an atom lower, which isn't used.", "method": "Plane-wave PAW DFT in our DFT code. rev-vdW-DF2 made the structures and vibrations, from starts that learned potentials proposed, and r²SCAN+rVV10, optB88-vdW and RPBE are single points on those structures. optB88-vdW is close kin to rev-vdW-DF2, so their agreement shows little. RPBE has no dispersion, so it binds large fragments too weakly, to the slab and to each other. A star marks what is adsorbed. Energies are electronic, with no zero-point energy unless they say so. PET-MAD ran with D3 dispersion. The slab is Al48Ti36, with its lowest 48 atoms held, in a cell of 1.37 nm² by 30 Å, with a dipole correction. Its k-mesh is 2×2 shifted for structures and 3×3 for energies, which are extrapolated from a Gaussian smearing of 0.2 eV. Each energy had a search for lower electronic states. rev-vdW-DF2's also tested for a magnet, and the other methods have spin only where it found one. In a bond or a structure the slab's atoms are marked (s) and the layer's (l), and z is from the slab's highest atom under the layer alone. Atoms count as bonded within 1.22 times the sum of their covalent radii plus 0.1 Å, and hollows of different stacking aren't told apart. Wavenumbers are with the slab held still, so by the reduced mass the stretch of a bond to one of its atoms is too low, by up to about half where that atom is much the lighter. The layer is held still too, so the stretch of a heavy atom's bond to one of its light atoms can be several times too low. The layer's copies are spectators, and whatever the equation names is added to them. Every structure has that same count, which stay whole on the slab but are arranged anew, and its energy is taken against the layer alone, as its own search arranged it, which needn't be the lowest way. What is added can squeeze the spectators into the rest of a small cell, which can cost more than on a wide face at this coverage. Only a metal atom that is added, bare or in a complex, may bond to spectators, and not if one of its ligands is their like. Any other bond to one counts as another species, and so as another step. Whether such a layer would form, or last at a process's temperature, isn't tested here.", "the_layer_alone_in_rev-vdW-DF2": {"copies_by_their_bonds": {"Br to 2 Al": 4, "Br to 1 Al": 3, "Br to 1 Al and 2 Ti": 2, "Br to 1 Al and 1 Ti": 1}, "it_rebuilds_the_face": "It moves atoms of the slab by up to about 1.3 Å."}, "known_errors": ["Against 9 binding energies of H, O and small molecules on Ru, Rh and Ir, derived from measurements, the mean absolute error was 0.33 eV (29% of the mean size) in rev-vdW-DF2, 0.49 (43%) in r²SCAN+rVV10, 0.33 (29%) in optB88-vdW and 0.29 (25%) in RPBE. In rev-vdW-DF2, all of them were too strong. RPBE's error is mostly that of NH₃ and two alkanes, which it binds too weakly or not at all. In rev-vdW-DF2, 7 differences between them of over 0.2 eV (0.61 on average) were 25% off, and 100% had the right sign. So rev-vdW-DF2 missed our pass mark (0.2 eV and 25%, with differences under 50% off and 85% right in sign). Trends between faces are barely tested. No measured case had a halogen, a precursor or a large ligand, or was on Mo or a compound.", "In all 26 whole reactions that were checked against tabulated enthalpies (of metal halides, carbonyls and RuO₄), all four methods put the way from the gaseous precursor to the film too far uphill, by a mean 1.6 to 1.9 eV a molecule (47% to 57% of the mean size). Their spread doesn't show this error, and how it's shared among the steps is unknown.", "That check is of clean faces. Among spectators only two values were checked, water's binding among O on Ru and CO's barrier to burning among O on Rh (with 0.44 of a layer, against the measured 0.5), and the mean absolute error was 0.18 eV (20% of the mean size) in rev-vdW-DF2, 0.33 (37%) in r²SCAN+rVV10, 0.18 (21%) in optB88-vdW and 0.27 (30%) in RPBE. These are too few for a pass.", "A lower arrangement may exist. A fragment that is no step's reactant has seldom had such a start.", "Of 161 random states and tops on covered faces, a search twice as long from another seed found one lower by over 0.1 eV for 29 (18%), by 1.12 eV at most, and only a higher one for 25. It found one for 1 of the 2 that had none.", "In 14 random cases with no spin in the narrower cells, VASP's r²SCAN+rVV10 gave the saddles' heights over their two ends within 0.008 eV of this program's on average (1.0% of their mean size), and 0.04 eV at worst."], "search": "The learned potential PET-MAD relaxed 112 starts, and then 80 changes to the lowest. The starts brought the free molecule down onto the layer or into a hole in it, or took its poses from the clean face, so a lower form may lie behind a barrier. Some were set aside, as one of the slab's atoms left its site (36 starts); it bonded to a spectator (4 starts). Another learned potential relaxed the lowest again. DFT relaxed 6 of the proposed structures.", "reaction": "TiBr4(g) → TiBr4*", "its_energy_eV": {"covered": {"rev-vdW-DF2": -0.57, "r²SCAN+rVV10": -0.55, "optB88-vdW": -0.73, "RPBE": 0.62, "range": "1.35 eV, 219% of their mean size (0.18 eV without RPBE)", "signs": "differ, but only by RPBE's"}, "clean": {"rev-vdW-DF2": -2.39, "r²SCAN+rVV10": -2.56, "optB88-vdW": -2.42, "RPBE": -1.18}}, "rise_from_the_clean_face_eV": {"rev-vdW-DF2": 1.82, "r²SCAN+rVV10": 2.01, "optB88-vdW": 1.68, "RPBE": 1.8, "range": "0.33 eV, 18% of their mean size (0.33 eV without RPBE)", "signs": "agree"}, "in_rev-vdW-DF2": {"bonded": "Br to 1 Al", "bonded_on_the_clean_face": "Ti to 4 Al and 1 Ti; Br to 1 Al (×4)", "bonds_to_the_slab_Å": {"Br4–Al(s)": [2.83]}, "own_bonds_Å": {"Ti1–Br2": 2.33, "Ti1–Br3": 2.33, "Ti1–Br4": 2.4, "Ti1–Br5": 2.33}, "bader_charge_e": -0.17, "bader_charges_e": {"Ti1": 1.72, "Br2": -0.45, "Br3": -0.44, "Br4": -0.56, "Br5": -0.44}, "work_function_eV": {"the_layer_alone": 5.24, "with_it": 5.0}, "wavenumbers_cm-1": "17 17 25 30 31 41 68 73 82 88 89 202 336 377 381", "to_the_nearest_spectators_Å": ["Br4–Br(l) 3.62", "Br4–Br(l) 3.66", "Br4–Br(l) 3.80"], "structure_Å": "Ti1 0.00 0.00 4.28; Br2 1.37 1.85 3.90; Br3 -1.25 0.30 6.22; Br4 -1.55 -0.23 2.47; Br5 1.29 -1.94 4.41; Al(s) -1.09 0.16 -0.30; Br(l) -4.45 1.75 1.57; Br(l) 1.42 -0.24 0.34; Br(l) -4.44 -2.65 1.92"}, "notes": ["TiBr4* is bound differently on the clean face (Ti to 4 Al and 1 Ti; Br to 1 Al (×4)), so the two faces' values are of unlike states."], "doubts": ["Some of these results are doubtful; see the notes after them."], "notes_on_the_results": {"doubts": ["TiBr4*, with the layer, moves an atom of the slab by about 1.42 Å, so it doesn't simply lie on the face as that was cut.", "In rev-vdW-DF2 1 of 6 starts of TiBr4* didn't stay as they were. The lowest of those moved an atom of the surface by 1.9 Å, 0.07 eV above the given state."]}, "run_times": ["a search for a fragment's layers with the learned potential PET-MAD (104 atoms): 5,865 s on 16 vCPUs (AMD EPYC).", "anneals by molecular dynamics, and relaxations with a learned potential, and not DFT (94 atoms): 144 s on one shared H100.", "relaxations with a learned potential, and not DFT, 2 runs (94 to 99 atoms): 2 to 4 s each on one shared H100.", "rev-vdW-DF2 relaxation of a slab in our DFT code, 11 runs (94 to 99 atoms): 99 to 786 s each on 16 vCPUs (AMD EPYC, Intel Xeon).", "rev-vdW-DF2 single point on a slab in our DFT code, with a search for lower electronic states, 4 runs (94 to 99 atoms): 20 to 585 s each on 16 vCPUs (AMD EPYC, Intel Xeon).", "a search for a fragment's poses with the learned potential PET-MAD (89 atoms): 1,091 s on 16 vCPUs (AMD EPYC).", "a search for a fragment's poses among spectators with the learned potential PET-MAD (99 atoms): 1,087 s on 16 vCPUs (AMD EPYC).", "r²SCAN+rVV10 single point on a slab in our DFT code, with a search for lower electronic states, 2 runs (94 to 99 atoms): 236 to 333 s each on 16 vCPUs (AMD EPYC, Intel Xeon).", "optB88-vdW single point on a slab in our DFT code, with a search for lower electronic states, 2 runs (94 to 99 atoms): 57 to 213 s each on 16 vCPUs (AMD EPYC, Intel Xeon).", "RPBE single point on a slab in our DFT code, with a search for lower electronic states, 2 runs (94 to 99 atoms): 46 to 114 s each on 16 vCPUs (AMD EPYC, Intel Xeon).", "rev-vdW-DF2 force constants of an adsorbate by finite differences in our DFT code (99 atoms): 424 s on 16 vCPUs (AMD EPYC).", "rev-vdW-DF2 relaxation with a molecule's height held in our DFT code, with the learned potential PET-MAD choosing the steps (99 atoms): 296 s on 16 vCPUs (AMD EPYC)."]}